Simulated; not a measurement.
{"film": "amorphous In–Ga–Zn oxide (In:Ga:Zn = 1:3:2)", "defect": "two H in an oxygen vacancy", "series": "Pairs of H in oxygen vacancies in amorphous In–Ga–Zn oxide (In:Ga:Zn = 1:3:2), from site to site", "method": "Plane-wave PAW DFT in our DFT code, at the one k-point (¼, ¼, ¼) and at the film's own fixed lattice. r²SCAN found the structures, with the middle of a smooth cutoff at 330 eV in the searches and then at 540 eV. HSE06, DD-PBE0 and HISS are single points at those structures, at 510 eV. DD-PBE0 has 1/ε∞ = 0.294 of exact exchange, by the film's calculated ε∞, and HISS is a double range-separated hybrid. An even number of electrons was relaxed without spin, and then tested for a lower magnetic state in r²SCAN, but in the hybrids only at saddles with a narrow gap. \"HSE06, relaxed\" is no single point, but has each structure converged again in HSE06. At each charge DFT relaxed starting structures about the site, and for a full shell that stayed there a learned potential proposed more. The lowest form at the site was taken, which needn't be the lowest in the cell. Where hops were searched, it then settled, step by step, into any lower minimum that it reaches with its electrons kept, either over less than 0.2 eV or, if that minimum is no hop away, by a way no higher than its lowest hop. Values are for the settled form unless they say otherwise. At charge 0 only forms with both H on metals were searched, and others may lie lower. At +2, which was searched less widely, the pair is H₂, or one H on metal with a hydroxyl near it. A formation energy has the Fermi level at the conduction edge, counts O from ½O₂ and H from ½H₂ at rest, and has Kumagai and Oba's correction for a charge's images. A level (q/q′) is the Fermi level at which those charges tie. Levels are counted from the same method's conduction edge in the perfect cell, with its atoms at rest, so a negative one is in the gap and a positive one in the band. That edge is at Γ, from a 2×2×2 mesh. Electrons that spread over more than a quarter of the atoms are the band's, and give no value. Atoms' shares and charges, lengths and harmonic wavenumbers are r²SCAN's. A free energy adds the ideal gas and three modes for each atom that comes or goes, and no other change in the film's vibrations or edges. To see whether the glass itself had relaxed, each full shell's form was undone, with any missing O put back in the best of up to 25 holes. A form one hop away wasn't, and may include such a gain. It's the end of one of the lowest few hops, and others may end lower. In, Ga and Zn count as bonded to O within 2.65, 2.35 and 2.5 Å, and to H within 2.45, 2.2 and 2.25. A bond to O is broken or made if it passes that by 0.15 Å on both sides. Coordinates are in Å from the O, the vacant site, the H or the middle of two H.", "film's_making": "The film is modelled by 8 cubic, periodic and stoichiometric cells of 168 atoms, with no surface and no hydrogen of their own. A learned potential cooled each from a melt, at 10 K/ps from 1,900 to 700 K, at no pressure. r²SCAN relaxed the cells to zero pressure, though a cube keeps a shear stress of about 1 GPa, and aged them: it put a vacancy (neutral, and +2) or a proton at each O, or a hydride beside each metal atom, relaxed, undid that and relaxed again, and kept any form that was over 0.04 eV lower with no O–O or metal–metal bond. A wider search can still find lower ones. A sputtered or ALD film isn't made so, and its structure may differ.", "known_errors": "At 34 sites r²SCAN's search was repeated with twice the effort and another seed. Of their 60 forms, 49 kept their energy within 0.05 eV. Seven came out lower, by up to 0.4 eV (about 30% of r²SCAN's gap), and four higher, by up to 0.75. Forms in five compositions were relaxed again in cells eight times as large, in r²SCAN at the lower cutoff and with no new search. Some bare vacancies then gave their electrons to the band, and fell by 0.4 to 1.5 eV (30% of r²SCAN's gap or more), so the small cell can hold forms that a film wouldn't. They were all three neutral ones whose filled level lay within 0.3 eV of the conduction edge, three of 13 from there to 0.7, and seven of nine at +1 within 0.6, but none of 13 deeper forms. With electrons kept at the defect, 39 levels moved by 0.05 eV (root mean square; 4% of that gap), and 81 formation energies by 0.06, but 20 others, in which more than five atoms move over 0.5 Å, by 0.18 (15%). At the same structures, 16 r²SCAN levels differed in VASP by 0.04 eV, and 40 formation energies by 0.07 (root mean squares; 3 and 5% of the gap). From each method's conduction edge, 29 levels lay on average 0.57 eV higher in r²SCAN than in the RPA with G₀W₀'s edge, and 0.40 higher in HSE06 (19 and 14% of G₀W₀'s gap). DD-PBE0's and HISS's differed from the RPA's by 2 and 5% of it (root mean squares), though their gaps are 17% wider.", "lab_check": "We found no measured thermodynamic level or formation energy of this defect in an amorphous film, so those and their trends with composition are unchecked. HSE06's gap of amorphous InGaZnO₄ is 21% under measured ones, and DD-PBE0's and HISS's are 8 to 9% over.", "cell": {"atoms": "In12 Ga36 Zn24 O96", "side_Å": 12.78, "film's_density_g/cm³": 5.48}, "site": "cell 3, site 142 (In2GaZn), an O that was chosen at random, apart from its cell's others", "that_O_in_the_perfect_film": {"its_metals_(and_how_many_O_each_has)": "Ga at 1.85 Å (4 O), In at 2.06 Å (5 O), In at 2.12 Å (5 O), Zn at 2.47 Å (5 O)", "Bader_charge_e": -1.31, "electron's_potential_energy_over_the_mean_at_O_eV": -0.04, "atoms_within_3.5_Å_xyz": "O 0.00 0.00 0.00; Ga -0.81 -1.65 -0.20; In 1.58 0.64 -1.17; In -0.45 0.90 1.87; Zn -2.17 0.79 -0.88; O -1.46 2.24 0.30; O -2.54 -0.99 -0.16; O 2.14 -2.07 -0.41; O -0.43 -2.74 1.22; O 0.86 2.64 -1.36; O 3.06 0.43 0.25; O -0.49 -2.50 -1.78; O -2.16 -0.12 2.49; O -1.86 0.28 -2.72; O 0.99 -0.06 3.19; O 1.12 2.36 2.15; O 1.03 0.50 -3.19"}, "cell's_gap_eV": {"r²SCAN": 1.78, "HSE06": 2.94, "DD-PBE0": 4.08, "HISS": 3.87, "HSE06, relaxed": 3.0}, "calculated_static_permittivity_in_the_correction": 11.3, "charges": [{"charge": "+2", "starting_structures": "31", "hydrogen_is": "one H on metal and a hydroxyl", "hydrogen": [{"nearest_O_Å": 2.693, "its_metals": "Ga at 1.69 Å (3 O), In at 1.99 Å (4 O)", "other_H_Å": 3.08, "Bader_charge_e": -0.48}, {"nearest_O_Å": 0.971, "next_O_Å": 2.54, "between_those_O_Å": 3.38, "nearest_O's_metals": "Ga at 1.99 Å (5 O), Ga at 2.02 Å (4 O), In at 2.43 Å (5 O)", "other_H_Å": 3.08, "Bader_charge_e": 0.6}], "from_the_chosen_site_Å": 1.54, "film's_change": {"furthest_move": "In by 0.58 Å", "move_over_0.5_Å": "1 In", "bonds_made": "1 In–O"}, "atoms_within_3.5_Å_xyz": "H -0.79 0.11 -1.32; H 0.79 -0.11 1.32; O 0.12 0.17 1.97; O 2.03 0.55 -0.80; In -1.70 1.47 1.02; Ga -1.66 -1.33 -1.38; In 0.73 0.80 -2.41; O 1.14 -1.86 -1.64; O 0.07 2.58 1.00; O -1.34 -2.46 0.02; In 0.60 -3.17 0.08; Ga 2.77 -1.04 -1.52; Ga 0.70 1.99 2.62; O -3.16 0.11 1.34", "H's_wavenumbers_cm⁻¹": [3660, 1527, 892, 868, 750, 641], "formation_energy_eV": {"r²SCAN": 3.72, "HSE06": 4.15, "DD-PBE0": 5.17, "HISS": 5.31, "HSE06, relaxed": 4.2}, "of_which_the_images'_correction_in_r²SCAN_eV": 0.5, "to_add_for_a_free_energy_eV": {"for its H, against 0.05 bar of H₂": {"100 °C": 0.75}, "note": "Those two gases can't be in equilibrium together. In H₂, water sets a far lower potential for O, which wasn't calculated."}}, {"charge": "+1", "starting_structures": "2, of which 1 trapped their charge elsewhere in the film and 1 gave electrons to the conduction band", "no_form": "r²SCAN found none here, and the hybrids weren't tried."}, {"charge": "0", "starting_structures": "39", "hydrogen_is": "two H on metals", "hydrogen": [{"nearest_O_Å": 2.361, "its_metals": "In at 1.79 Å (3 O), In at 1.79 Å (5 O)", "other_H_Å": 2.305, "Bader_charge_e": -0.4}, {"nearest_O_Å": 2.659, "its_metals": "Ga at 1.64 Å (3 O), In at 1.99 Å (3 O)", "other_H_Å": 2.305, "Bader_charge_e": -0.45}], "from_the_chosen_site_Å": 0.33, "film's_change": {"furthest_move": "In by 1.67 Å", "move_over_0.5_Å": "2 In, 3 O and 1 Zn", "bonds_broken": "5 In–O", "bonds_made": "4 In–O and 3 Zn–O"}, "atoms_within_3.5_Å_xyz": "H -0.27 0.43 1.03; H 0.27 -0.43 -1.03; In 1.17 0.94 0.10; Ga -0.67 -1.70 -0.61; O -1.39 2.12 -0.19; O -2.35 -1.00 -0.35; Zn -2.28 0.72 -1.23; O -0.34 -2.74 0.87; In -0.78 0.81 2.71; O 1.03 2.42 -1.38; O 3.12 0.30 0.17; O 2.18 -2.25 -0.67; O 1.22 -0.19 2.99; O 1.80 2.29 1.72; O -2.50 -0.27 2.37", "H's_wavenumbers_cm⁻¹": [1884, 1578, 1089, 902, 673, 552], "formation_energy_eV": {"r²SCAN": 4.45, "HSE06": 4.27, "DD-PBE0": 4.29, "HISS": 4.5}, "a_lower_form_one_hop_away": {"hop": "from two H on metals to H₂", "barrier_in_r²SCAN_eV": 1.05, "formation_energy_eV": {"r²SCAN": 3.77, "HSE06": 3.68, "DD-PBE0": 3.74, "HISS": 4.01, "HSE06, relaxed": 3.69}}, "to_add_for_a_free_energy_eV": {"note": "Those two gases can't be in equilibrium together. In H₂, water sets a far lower potential for O, which wasn't calculated."}}], "level_(+2/0)_from_the_conduction_edge_eV": {"r²SCAN": 0.37, "HSE06": 0.06, "DD-PBE0": -0.44, "HISS": -0.4}, "that_level_with_the_lower_forms_one_hop_away_eV": {"r²SCAN": 0.03, "HSE06": -0.23, "DD-PBE0": -0.72, "HISS": -0.65, "HSE06, relaxed": -0.25}, "stable_charge_at_the_conduction_edge,_before_any_hop": {"r²SCAN": "+2", "HSE06": "+2", "DD-PBE0": "0", "HISS": "0"}, "those_methods_agree_on_it": false, "formation_energy_of_this_site's_vacancy_with_no_H,_before_any_settling_elsewhere,_by_charge_eV": {"+2": {"r²SCAN": 4.07, "HSE06": 4.52, "DD-PBE0": 5.59, "HISS": 5.74, "HSE06, relaxed": 4.6}, "0": {"r²SCAN": 3.55, "HSE06": 3.34, "DD-PBE0": 3.42, "HISS": 3.72, "HSE06, relaxed": 3.35}}, "energy_of_filling_it_from_H₂,_for_each_H,_with_electrons_at_the_conduction_edge_eV": {"from charge 0 to 0": {"r²SCAN": 0.45, "HSE06": 0.46, "DD-PBE0": 0.44, "HISS": 0.39}, "from charge +2 to 0": {"r²SCAN": 0.19, "HSE06": -0.13, "DD-PBE0": -0.65, "HISS": -0.62}}, "notes": ["At charge 0, relaxing in HSE06 led to another structure, with a move of 0.6 Å, so that has no value.", "At charge 0, the film doesn't go back once the defect is undone, but in r²SCAN stays 0.70 eV over where it began.", "In HSE06, the other charge is the stable one after that hop."], "note_on_the_runs": "A run of rough relaxations has up to four, with the time of all and the steps of the longest.", "run_times": ["rough r²SCAN relaxations of a search, in our DFT code, 30 runs (168 to 169 atoms): 55 to 734 s each on 8 vCPUs (AMD EPYC).", "relaxations with a learned potential, and not DFT, 2 runs (169 atoms): 3 to 5 s each on one shared H100.", "r²SCAN relaxation and single point, in our DFT code, 4 runs (168 to 169 atoms): 222 to 256 s each on 8 vCPUs (AMD EPYC, Intel Xeon).", "single points in HSE06, DD-PBE0, HISS, with the search for lower states, in our DFT code, 3 runs (168 to 169 atoms): 39 to 41 s each on one H200.", "HSE06 relaxation and single point, in our DFT code, 3 runs (168 to 169 atoms): 19 to 31 s each on one H200.", "r²SCAN force constants by finite differences, in our DFT code, 3 runs (168 to 169 atoms): 247 to 715 s each on 8 vCPUs (AMD EPYC).", "the molecule O₂ in each method, in our DFT code (2 atoms): 68 s on one H200.", "the molecule H₂ in each method, in our DFT code (2 atoms): 68 s on one H200.", "single points in r²SCAN, HSE06, DD-PBE0, HISS, with the search for lower states, in our DFT code (168 atoms): 130 s on one H200.", "single points in HSE06, with the search for lower states, in our DFT code (168 atoms): 36 s on one H200."]}